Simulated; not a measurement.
{"formula": "Ba3Hf2MoO9", "space_group": "C2/m", "property": "electric field gradients and quadrupole couplings", "method": {"name": "r²SCAN+U (U = 2.7 eV on Mo)", "program": "dft", "known_error": "In our tests on 74 crystals, none a known magnet or with a U, 83 quadrupole couplings lay typically 10% from the measured ones, but small ones can be far off, and in four salts with nearly degenerate d orbitals Fe's Mössbauer splittings were mostly 1.6 to 3 times too large."}, "notes": ["The gradients are for atoms at rest. Vzz is the tensor's principal value of largest size. A coupling is the size of eQVzz/h, for the isotope's tabulated quadrupole moment Q (Stone, IAEA, INDC(NDS)-0833, 2021). A site's number counts its element's sites in the structure's order.", "Spin–orbit coupling is left out, which can move the gradients at and beside Hf. In our tests it moved some heavy elements' by next to nothing, and Bi's in Bi₂Se₃ by over half.", "The gradients are those of the magnetic state, whose order, uneven filling of the orbitals or slight distortion can give a site a gradient or an asymmetry that the structure's symmetry forbids. Where it makes a site's atoms differ, the largest is given. An NQR line leaves out the hyperfine field of that order, which would split it.", "The remaining notes are on the crystal's structure and ground state.", "The gap in r²SCAN+U may be too narrow, but a U on Mo or W can also open a gap in a crystal that is really a metal.", "r²SCAN+U can choose the wrong magnetic order, or give one to a crystal that really has none.", "With a U, an order of the d orbitals can distort a crystal far more than it really does."], "caution": "The crystal's structure or ground state is in some doubt; see the notes after the results.", "structure": {"cell": {"a": 10.204, "b": 5.84, "c": 7.188, "beta": 90.74}, "sites": [["Ba", "2a", 0, 0, 0], ["Ba", "4i", 0.3327, 0, 0.664], ["Hf", "4i", 0.333, 0, 0.1683], ["Mo", "2c", 0, 0, 0.5], ["O", "2b", 0, 0.5, 0], ["O", "4e", 0.25, 0.25, 0], ["O", "4i", 0.1698, 0, 0.3343], ["O", "8j", 0.0798, 0.2457, 0.6643]], "relaxed_in": "r²SCAN+U (U = 2.7 eV on Mo)", "starting_structure": "a calculated one from the Alexandria database"}, "values": {"sites": {"Ba1": {"Vzz_1e21_V_per_m2": 1.08, "asymmetry": 0.47, "isotope": "137Ba", "quadrupole_coupling_size_MHz": 6.16, "highest_NQR_line_MHz": 3.19}, "Ba2": {"Vzz_1e21_V_per_m2": 1.94, "asymmetry": 0.16, "isotope": "137Ba", "quadrupole_coupling_size_MHz": 11.1, "highest_NQR_line_MHz": 5.57}, "Hf": {"Vzz_1e21_V_per_m2": -3.48, "asymmetry": 0.22, "isotope": "177Hf", "quadrupole_coupling_size_MHz": 284, "highest_NQR_line_MHz": 60.5}, "Mo": {"Vzz_1e21_V_per_m2": -10.3, "asymmetry": 0.06, "isotope": "95Mo", "quadrupole_coupling_size_MHz": 5.46, "highest_NQR_line_MHz": 1.64}, "O1": {"Vzz_1e21_V_per_m2": 0.193, "asymmetry": 0.3, "Vzz_axis": "towards a neighbouring Hf", "isotope": "17O", "quadrupole_coupling_size_MHz": 0.12, "highest_NQR_line_MHz": 0.035}, "O2": {"Vzz_1e21_V_per_m2": 0.39, "asymmetry": 0.53, "Vzz_axis": "at 61° to its shortest bond (to Hf)", "isotope": "17O", "quadrupole_coupling_size_MHz": 0.24, "highest_NQR_line_MHz": 0.068}, "O3": {"Vzz_1e21_V_per_m2": 3.11, "asymmetry": 0.0, "Vzz_axis": "along its bonds to Hf and Mo", "isotope": "17O", "quadrupole_coupling_size_MHz": 1.93, "highest_NQR_line_MHz": 0.578}, "O4": {"Vzz_1e21_V_per_m2": -2.77, "asymmetry": 0.67, "Vzz_axis": "at 90° to its shortest bond (to Mo)", "isotope": "17O", "quadrupole_coupling_size_MHz": 1.72, "highest_NQR_line_MHz": 0.48}}}, "ground_state": {"method": "r²SCAN+U", "program": "dft", "energy_above_hull_meV_per_atom": 5, "magnetic_order": "antiferromagnetic"}, "notes_on_the_results": {"notes": ["By Löwdin's projections, O2's p orbital along the axis of Vzz holds 1.66 electrons, and the two across it 1.67 each on average; O3's p orbital along the axis of Vzz holds 1.61 electrons, and the two across it 1.69 each on average; O4's p orbital along the axis of Vzz holds 1.71 electrons, and the two across it 1.64 each on average. These counts move charge from anions to cations, so they compare only between sites with like neighbours, and to about 0.03 electron. In our tests an imbalance of under 0.2 electron followed the gradient poorly.", "The remaining notes are on the crystal's structure and ground state.", "The crystal's relaxation began in space group P-3m1 with 15 atoms in the primitive cell, and didn't keep that symmetry.", "The electrons with a U may settle in several states, and this is the lowest that a search found in this cell."]}, "run_times": {"this_property": ["r²SCAN+U single point with electric field gradients (30 atoms, 108 k-points, spin-polarised): 78 s on 16 vCPUs (AMD EPYC).", "r²SCAN+U single point (30 atoms, 108 k-points, spin-polarised): 88 s on 16 vCPUs (AMD EPYC).", "Together these used 44 vCPU-minutes."]}}